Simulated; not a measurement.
{"material": "K on 6H-SiC(000-1)", "family": "contacts to silicon carbide", "design": {"semiconductor": "6H-SiC", "face": "(000-1)", "contact": "K"}, "name": "K on 6H-SiC(000-1)", "semiconductor": "6H-SiC", "semiconductor_face": "(000-1)", "contact": "K", "contact_structure": "bcc", "contact_space_group": "Im-3m", "spin": "none, so any magnetic order is left out", "terminating_element": null, "segregated_element": null, "method": "Periodic cells of alternating semiconductor and contact, each with two interfaces and its own orientation of the contact, which takes the strain. The learned potential PET-MAD chose each cell's endings and arrangement. Our DFT code then relaxed all but the semiconductor's middle in r²SCAN (PAW, 480 eV). A barrier joins r²SCAN's Fermi level to the bulk's HSE06 band edges through the electrostatic potential in that middle, with spin–orbit coupling in the valence edge. It is the named face's, and the interface energy is the mean of that face's and the opposite one's. The interface energy is against the bulk semiconductor and the strained contact, whose strain energy is the learned potential's, at the chemical potentials given, and against the pure element for any added atoms. A relaxation has settled once its forces are under 0.12 eV/Å and the next step promises under 0.03 eV, or once they are under 0.35 eV/Å and two steps have gained under 0.03 eV.", "check_against_measurements": {"summary": "This method failed its comparison with measurements on such contacts. Against 8 published barriers of cleanly laid or reacted contacts on bare 6H-SiC, it was 0.39 eV off (root mean square), and 0.18 eV too high on average. Seven more, on oxygen-covered 3C-SiC, were 0.71 eV too low. Over all 15, the difference between two contacts was 0.51 eV off, which is worse than the 0.41 eV of predicting none, and had the right sign in only 12 of 23 pairs that differ by 0.2 eV or more. Most compounds, and interface energies, are unchecked. The calculated gaps are 0.11 to 0.14 eV under the measured ones in Hara's thesis (Kyoto University). So these values are this method's, and aren't known to be a real contact's.", "properties": {}}, "notes": ["on this polar face the barrier is rough, as the potential's slope in the semiconductor's middle is followed in a straight line to the face", "every interface is clean and at 0 K; the search lets the outer 3 to 4 Å of each crystal mix, which for a reactive metal can take up most or all of the contact, as that may be only 11 Å thick", "the search is short and can miss the lowest arrangement, and the barriers have no image lowering or band bending", "the k-mesh is shifted to leave out the zone's centre, so states at a band's very edge aren't sampled; a negative barrier means that the Fermi level lies in the band, and its size is rough", "VASP supplied the band edges' small steps from the k-mesh to the true extrema, and the spin–orbit shift", "the search could add or remove outer atoms, so the element that meets the contact needn't be the one that usually ends this face"], "caution": "Some of these results are doubtful; see the notes after them.", "electron_barrier_eV": 2.93, "hole_barrier_eV": -0.02, "hse06_band_gap_eV": 2.91, "interface_energy_J_per_m2": 2.49, "values_are": "means over the cells", "cells_without_a_result": 0, "barrier_standard_error_eV": 0.19, "barrier_standard_error_is": "from these cells' scatter", "chemical_potentials_against_the_elements_eV": {"Si": -0.36, "C": -0.36, "K": 0.0}, "cells": [{"contact_face": "(211)", "contact_strains_percent": [5.8, -0.2], "area_angstrom2": 73.8, "formula": "C72K14Si77", "electron_barrier_eV": 2.73, "hole_barrier_eV": 0.17, "interface_energy_J_per_m2": 2.32, "rough_electron_barrier_at_the_opposite_face_eV": 0.88, "k_mesh": [4, 4, 1], "largest_force_eV_per_angstrom": 0.084, "relaxation_settled": true, "thickest_mixed_layer_angstrom": 0.0, "contact_atoms": 14, "contact_atoms_over_3.6_angstrom_from_the_semiconductors": 3, "structure_from_the_learned_potential": {"lattice_angstrom": [[9.23, 0.0, 0.0], [4.615, 7.993, 0.0], [3.82, -3.361, 32.198]], "species": ["K", "K", "K", "K", "K", "Si", "Si", "Si", "Si", "Si", "Si", "Si", "Si", "Si", "Si", "C", "C", "C", "C", "C", "C", "C", "C", "C", "Si", "Si", "Si", "Si", "Si", "Si", "Si", "Si", "Si", "C", "C", "C", "C", "C", "C", "C", "C", "C", "Si", "Si", "Si", "Si", "Si", "Si", "Si", "Si", "Si", "C", "C", "C", "C", "C", "C", "C", "C", "C", "Si", "Si", "Si", "Si", "Si", "Si", "Si", "Si", "Si", "C", "C", "C", "C", "C", "C", "C", "C", "C", "Si", "Si", "Si", "Si", "Si", "Si", "Si", "Si", "Si", "C", "C", "C", "C", "C", "C", "C", "C", "C", "Si", "Si", "Si", "Si", "Si", "Si", "Si", "Si", "Si", "C", "C", "C", "C", "C", "C", "C", "C", "C", "Si", "Si", "Si", "Si", "Si", "Si", "Si", "Si", "Si", "C", "C", "C", "C", "C", "C", "C", "C", "C", "Si", "Si", "Si", "Si", "Si", "Si", "Si", "Si", "Si", "C", "C", "C", "C", "C", "C", "C", "C", "C", "Si", "Si", "Si", "Si", "K", "K", "K", "K", "K", "K", "K", "K", "K"], "cartesian_positions_angstrom": [[0.064, 2.852, -16.888], [5.252, 5.713, -14.691], [4.614, 0.712, -13.343], [-0.677, 0.781, -13.28], [2.75, 3.689, -13.209], [6.146, 3.505, -12.284], [10.75, 4.488, -10.422], [12.278, 7.078, -10.418], [9.272, 7.1, -10.427], [3.066, 1.768, -10.496], [6.147, 7.098, -10.493], [9.239, 1.8, -10.396], [7.593, 4.361, -10.333], [6.167, 1.867, -10.34], [4.716, 4.376, -10.367], [1.538, 0.878, -9.823], [4.622, 6.183, -9.829], [3.09, 3.562, -9.821], [4.627, 0.898, -9.808], [7.698, 0.902, -9.809], [7.682, 6.2, -9.838], [9.215, 3.562, -9.777], [10.764, 6.222, -9.715], [6.145, 3.535, -9.519], [1.532, 0.876, -7.919], [10.764, 6.221, -7.849], [4.613, 0.895, -7.892], [3.086, 3.545, -7.901], [4.619, 6.2, -7.909], [7.681, 6.216, -7.908], [9.221, 3.548, -7.872], [7.693, 0.895, -7.888], [6.147, 3.548, -7.713], [3.073, 0.001, -7.275], [1.546, 2.656, -7.284], [9.225, -0.019, -7.286], [12.308, 5.32, -7.259], [9.215, 5.327, -7.265], [6.156, 0.013, -7.263], [4.591, 2.646, -7.197], [6.153, 5.352, -7.218], [7.705, 2.651, -7.212], [-0.014, 0.004, -5.37], [1.524, 2.656, -5.368], [3.069, 5.322, -5.352], [3.079, -0.003, -5.364], [4.603, 2.655, -5.317], [6.158, 5.339, -5.336], [6.146, 0.004, -5.368], [7.708, 2.655, -5.336], [9.226, 5.329, -5.366], [7.677, 0.88, -4.718], [9.231, 3.56, -4.716], [10.76, 6.223, -4.729], [1.534, 0.876, -4.736], [3.058, 3.544, -4.722], [4.608, 6.219, -4.727], [4.614, 0.875, -4.716], [6.16, 3.548, -4.718], [7.697, 6.219, -4.716], [7.692, 0.888, -2.831], [9.23, 3.553, -2.831], [10.768, 6.217, -2.831], [1.538, 0.888, -2.831], [3.077, 3.553, -2.831], [4.615, 6.217, -2.831], [4.615, 0.888, -2.831], [6.153, 3.553, -2.831], [7.692, 6.217, -2.831], [6.153, 1.776, -2.204], [7.692, 4.441, -2.204], [9.23, 7.105, -2.204], [9.23, 1.776, -2.204], [10.768, 4.441, -2.204], [12.307, 7.105, -2.204], [3.077, 1.776, -2.204], [4.615, 4.441, -2.204], [6.153, 7.105, -2.204], [6.153, 1.776, -0.317], [7.692, 4.441, -0.317], [9.23, 7.105, -0.317], [9.23, 1.776, -0.317], [10.768, 4.441, -0.317], [12.307, 7.105, -0.317], [3.077, 1.776, -0.317], [4.615, 4.441, -0.317], [6.153, 7.105, -0.317], [0.0, 0.0, 0.307], [1.538, 2.664, 0.307], [3.077, 5.329, 0.307], [3.077, 0.0, 0.307], [4.615, 2.664, 0.307], [6.153, 5.329, 0.307], [6.153, 0.0, 0.307], [7.692, 2.664, 0.307], [9.23, 5.329, 0.307], [0.0, 0.0, 2.2], [1.538, 2.664, 2.2], [3.077, 5.329, 2.2], [3.077, 0.0, 2.2], [4.615, 2.664, 2.2], [6.153, 5.329, 2.2], [6.153, 0.0, 2.2], [7.692, 2.664, 2.2], [9.23, 5.329, 2.2], [6.153, 1.776, 2.831], [7.692, 4.441, 2.831], [9.23, 7.105, 2.831], [9.23, 1.776, 2.831], [10.768, 4.441, 2.831], [12.307, 7.105, 2.831], [3.077, 1.776, 2.831], [4.615, 4.441, 2.831], [6.153, 7.105, 2.831], [6.143, 1.782, 4.729], [7.69, 4.455, 4.74], [9.233, 7.118, 4.743], [9.252, 1.784, 4.732], [10.767, 4.462, 4.75], [12.312, 7.097, 4.729], [3.085, 1.786, 4.752], [4.605, 4.436, 4.752], [6.15, 7.106, 4.742], [7.698, 0.894, 5.302], [9.235, 3.553, 5.342], [10.772, 6.246, 5.348], [1.549, 0.897, 5.352], [3.048, 3.552, 5.367], [4.612, 6.217, 5.334], [4.626, 0.894, 5.358], [6.156, 3.548, 5.329], [7.696, 6.232, 5.31], [7.699, 0.904, 7.171], [9.217, 3.628, 7.269], [1.585, 0.846, 7.279], [7.687, 6.234, 7.285], [6.094, 3.58, 7.286], [4.601, 6.162, 7.285], [4.588, 0.915, 7.317], [10.771, 6.19, 7.295], [3.084, 3.561, 7.359], [7.68, 2.672, 7.801], [4.601, 7.993, 7.803], [6.154, 5.338, 7.818], [9.223, 5.356, 7.836], [7.703, 7.996, 7.852], [4.605, 2.666, 7.87], [12.297, 5.328, 7.852], [6.205, 0.034, 7.906], [10.7, 2.633, 7.961], [7.763, 2.443, 9.657], [9.071, 0.169, 9.648], [6.629, 0.291, 9.749], [10.189, 2.358, 9.79], [4.766, 4.53, 10.085], [7.723, 5.998, 10.263], [3.78, 1.385, 10.306], [10.837, 5.282, 10.204], [6.969, 1.11, 12.809], [9.598, 1.248, 12.62], [5.597, 5.216, 14.139], [17.217, 10.0, 19.092], [15.392, -3.356, 14.158]]}, "structure_relaxed_in_r2scan": {"lattice_angstrom": [[9.23, 0.0, 0.0], [4.615, 7.993, 0.0], [4.098, -3.065, 32.417]], "species": ["K", "K", "K", "K", "K", "Si", "Si", "Si", "Si", "Si", "Si", "Si", "Si", "Si", "Si", "C", "C", "C", "C", "C", "C", "C", "C", "C", "Si", "Si", "Si", "Si", "Si", "Si", "Si", "Si", "Si", "C", "C", "C", "C", "C", "C", "C", "C", "C", "Si", "Si", "Si", "Si", "Si", "Si", "Si", "Si", "Si", "C", "C", "C", "C", "C", "C", "C", "C", "C", "Si", "Si", "Si", "Si", "Si", "Si", "Si", "Si", "Si", "C", "C", "C", "C", "C", "C", "C", "C", "C", "Si", "Si", "Si", "Si", "Si", "Si", "Si", "Si", "Si", "C", "C", "C", "C", "C", "C", "C", "C", "C", "Si", "Si", "Si", "Si", "Si", "Si", "Si", "Si", "Si", "C", "C", "C", "C", "C", "C", "C", "C", "C", "Si", "Si", "Si", "Si", "Si", "Si", "Si", "Si", "Si", "C", "C", "C", "C", "C", "C", "C", "C", "C", "Si", "Si", "Si", "Si", "Si", "Si", "Si", "Si", "Si", "C", "C", "C", "C", "C", "C", "C", "C", "C", "Si", "Si", "Si", "Si", "K", "K", "K", "K", "K", "K", "K", "K", "K"], "cartesian_positions_angstrom": [[-0.844, 3.682, -16.454], [5.003, 6.262, -13.64], [5.033, 0.744, -13.234], [-0.25, 1.543, -12.835], [3.007, 3.62, -13.439], [6.236, 3.546, -12.222], [10.782, 4.435, -10.568], [12.31, 7.072, -10.608], [9.253, 7.104, -10.219], [3.067, 1.805, -10.619], [6.152, 7.102, -10.61], [9.25, 1.772, -9.911], [7.592, 4.373, -10.313], [6.167, 1.893, -10.351], [4.688, 4.405, -10.341], [1.566, 0.88, -9.822], [4.632, 6.211, -9.84], [3.092, 3.55, -9.83], [4.624, 0.92, -9.846], [7.685, 0.886, -9.821], [7.685, 6.195, -9.823], [9.218, 3.563, -9.781], [10.787, 6.201, -9.809], [6.14, 3.552, -9.514], [1.559, 0.878, -7.886], [10.785, 6.205, -7.908], [4.619, 0.907, -7.901], [3.084, 3.556, -7.929], [4.619, 6.213, -7.936], [7.684, 6.204, -7.891], [9.231, 3.566, -7.835], [7.684, 0.879, -7.852], [6.146, 3.554, -7.715], [3.092, -0.008, -7.286], [1.549, 2.665, -7.272], [9.235, -0.009, -7.275], [12.318, 5.326, -7.278], [9.233, 5.338, -7.258], [6.147, -0.005, -7.271], [4.591, 2.657, -7.221], [6.148, 5.353, -7.224], [7.704, 2.653, -7.204], [0.002, -0.006, -5.362], [1.545, 2.665, -5.361], [3.079, 5.328, -5.372], [3.081, -0.001, -5.36], [4.6, 2.656, -5.337], [6.152, 5.345, -5.338], [6.152, -0.003, -5.358], [7.701, 2.657, -5.323], [9.233, 5.332, -5.351], [7.693, 0.878, -4.725], [9.238, 3.554, -4.724], [10.773, 6.217, -4.734], [1.54, 0.887, -4.738], [3.073, 3.557, -4.725], [4.609, 6.219, -4.726], [4.616, 0.882, -4.726], [6.15, 3.554, -4.726], [7.696, 6.221, -4.726], [7.692, 0.888, -2.831], [9.23, 3.553, -2.831], [10.768, 6.217, -2.831], [1.538, 0.888, -2.831], [3.077, 3.553, -2.831], [4.615, 6.217, -2.831], [4.615, 0.888, -2.831], [6.153, 3.553, -2.831], [7.692, 6.217, -2.831], [6.153, 1.776, -2.204], [7.692, 4.441, -2.204], [9.23, 7.105, -2.204], [9.23, 1.776, -2.204], [10.768, 4.441, -2.204], [12.307, 7.105, -2.204], [3.077, 1.776, -2.204], [4.615, 4.441, -2.204], [6.153, 7.105, -2.204], [6.153, 1.776, -0.317], [7.692, 4.441, -0.317], [9.23, 7.105, -0.317], [9.23, 1.776, -0.317], [10.768, 4.441, -0.317], [12.307, 7.105, -0.317], [3.077, 1.776, -0.317], [4.615, 4.441, -0.317], [6.153, 7.105, -0.317], [0.0, 0.0, 0.307], [1.538, 2.664, 0.307], [3.077, 5.329, 0.307], [3.077, 0.0, 0.307], [4.615, 2.664, 0.307], [6.153, 5.329, 0.307], [6.153, 0.0, 0.307], [7.692, 2.664, 0.307], [9.23, 5.329, 0.307], [0.0, 0.0, 2.2], [1.538, 2.664, 2.2], [3.077, 5.329, 2.2], [3.077, 0.0, 2.2], [4.615, 2.664, 2.2], [6.153, 5.329, 2.2], [6.153, 0.0, 2.2], [7.692, 2.664, 2.2], [9.23, 5.329, 2.2], [6.153, 1.776, 2.831], [7.692, 4.441, 2.831], [9.23, 7.105, 2.831], [9.23, 1.776, 2.831], [10.768, 4.441, 2.831], [12.307, 7.105, 2.831], [3.077, 1.776, 2.831], [4.615, 4.441, 2.831], [6.153, 7.105, 2.831], [6.147, 1.78, 4.72], [7.69, 4.435, 4.732], [9.233, 7.103, 4.736], [9.238, 1.781, 4.719], [10.765, 4.447, 4.743], [12.305, 7.097, 4.721], [3.081, 1.774, 4.742], [4.608, 4.436, 4.742], [6.147, 7.104, 4.733], [7.692, 0.889, 5.301], [9.232, 3.547, 5.345], [10.77, 6.229, 5.352], [1.536, 0.893, 5.341], [3.061, 3.546, 5.371], [4.608, 6.217, 5.332], [4.627, 0.881, 5.344], [6.152, 3.546, 5.331], [7.688, 6.214, 5.318], [7.699, 0.892, 7.159], [9.221, 3.597, 7.25], [1.573, 0.857, 7.245], [7.698, 6.217, 7.27], [6.121, 3.562, 7.257], [4.607, 6.182, 7.258], [4.608, 0.895, 7.276], [10.772, 6.2, 7.291], [3.073, 3.553, 7.344], [7.688, 2.659, 7.794], [4.61, 7.993, 7.786], [6.155, 5.329, 7.788], [9.23, 5.339, 7.82], [7.704, 7.983, 7.802], [4.612, 2.655, 7.822], [12.3, 5.33, 7.836], [6.2, 0.025, 7.891], [10.713, 2.632, 7.943], [7.76, 2.439, 9.656], [9.08, 0.167, 9.642], [6.635, 0.269, 9.731], [10.187, 2.346, 9.768], [4.709, 4.505, 10.036], [7.593, 6.07, 10.195], [3.771, 1.344, 10.185], [10.787, 5.272, 10.306], [6.481, 1.182, 12.805], [10.057, 1.171, 12.724], [6.014, 4.71, 15.026], [17.412, 10.501, 19.374], [15.374, -2.889, 14.99]]}}, {"contact_face": "(110)", "contact_strains_percent": [-0.2, -5.0], "area_angstrom2": 57.4, "formula": "C53K14Si53", "electron_barrier_eV": 3.12, "hole_barrier_eV": -0.21, "interface_energy_J_per_m2": 2.66, "rough_electron_barrier_at_the_opposite_face_eV": -0.83, "k_mesh": [6, 4, 1], "largest_force_eV_per_angstrom": 0.108, "relaxation_settled": true, "thickest_mixed_layer_angstrom": 0.6, "contact_atoms": 14, "contact_atoms_over_3.6_angstrom_from_the_semiconductors": 4, "structure_from_the_learned_potential": {"lattice_angstrom": [[4.615, 2.664, 0.0], [-7.692, 7.993, 0.0], [-2.271, 2.476, 34.564]], "species": ["C", "C", "K", "K", "K", "K", "C", "C", "Si", "Si", "C", "C", "C", "C", "C", "C", "C", "Si", "Si", "Si", "Si", "Si", "Si", "Si", "Si", "Si", "Si", "Si", "Si", "C", "C", "C", "C", "C", "C", "C", "Si", "Si", "Si", "Si", "Si", "Si", "Si", "C", "C", "C", "C", "C", "C", "C", "Si", "Si", "Si", "Si", "Si", "Si", "Si", "C", "C", "C", "C", "C", "C", "C", "Si", "Si", "Si", "Si", "Si", "Si", "Si", "C", "C", "C", "C", "C", "C", "C", "Si", "Si", "Si", "Si", "Si", "Si", "Si", "C", "C", "C", "C", "C", "C", "C", "Si", "Si", "Si", "Si", "Si", "Si", "Si", "C", "C", "C", "C", "C", "C", "C", "Si", "Si", "Si", "Si", "K", "K", "K", "K", "K", "K", "K", "K", "K", "K"], "cartesian_positions_angstrom": [[-4.564, 6.282, -11.059], [0.061, 3.588, -11.039], [-2.277, 2.316, -10.909], [1.521, 1.183, -11.058], [-2.861, 8.699, -11.031], [-1.333, 5.996, -11.025], [0.045, 3.58, -9.789], [-4.593, 6.257, -9.806], [-4.614, 6.23, -7.905], [0.007, 3.56, -7.897], [-1.525, 8.013, -7.261], [-4.618, 7.988, -7.257], [-7.702, 7.996, -7.168], [1.535, 2.671, -7.277], [-1.532, 2.666, -7.31], [-0.003, 5.316, -7.255], [-3.098, 5.344, -7.257], [3.111, 3.514, -7.939], [-3.084, 8.918, -7.86], [-6.19, 8.859, -7.852], [-3.095, 3.57, -7.927], [-1.544, 6.227, -7.876], [-4.614, 7.993, -5.346], [-3.079, 5.331, -5.358], [-1.534, 7.997, -5.352], [-1.538, 2.664, -5.381], [0.002, 5.327, -5.357], [-0.001, 0.003, -5.311], [1.542, 2.668, -5.36], [1.543, 0.893, -4.716], [-4.614, 6.218, -4.719], [-3.074, 8.876, -4.715], [-3.073, 3.552, -4.733], [-1.537, 6.217, -4.728], [3.071, 3.561, -4.721], [-0.001, 3.549, -4.73], [1.538, 0.888, -2.831], [-4.615, 6.217, -2.831], [-3.077, 8.882, -2.831], [-3.077, 3.553, -2.831], [-1.538, 6.217, -2.831], [3.077, 3.553, -2.831], [0.0, 3.553, -2.831], [0.0, 1.776, -2.204], [-6.153, 7.105, -2.204], [-4.615, 9.77, -2.204], [0.0, 7.105, -2.204], [-3.077, 7.105, -2.204], [1.538, 4.441, -2.204], [-1.538, 4.441, -2.204], [0.0, 1.776, -0.317], [-6.153, 7.105, -0.317], [-4.615, 9.77, -0.317], [0.0, 7.105, -0.317], [-3.077, 7.105, -0.317], [1.538, 4.441, -0.317], [-1.538, 4.441, -0.317], [-4.615, 7.993, 0.307], [-3.077, 5.329, 0.307], [-1.538, 7.993, 0.307], [-1.538, 2.664, 0.307], [0.0, 5.329, 0.307], [0.0, 0.0, 0.307], [1.538, 2.664, 0.307], [-4.615, 7.993, 2.2], [-3.077, 5.329, 2.2], [-1.538, 7.993, 2.2], [-1.538, 2.664, 2.2], [0.0, 5.329, 2.2], [0.0, 0.0, 2.2], [1.538, 2.664, 2.2], [0.0, 1.776, 2.831], [-6.153, 7.105, 2.831], [-4.615, 9.77, 2.831], [0.0, 7.105, 2.831], [-3.077, 7.105, 2.831], [1.538, 4.441, 2.831], [-1.538, 4.441, 2.831], [0.009, 1.761, 4.734], [-6.164, 7.104, 4.753], [-4.61, 9.764, 4.764], [0.001, 7.113, 4.722], [-3.097, 7.118, 4.742], [1.549, 4.423, 4.728], [-1.531, 4.436, 4.712], [1.54, 0.881, 5.333], [-4.626, 6.202, 5.368], [-3.066, 8.869, 5.386], [-3.07, 3.549, 5.321], [-1.543, 6.22, 5.313], [3.083, 3.565, 5.357], [-0.007, 3.548, 5.318], [-1.538, 6.222, 7.183], [-3.059, 3.552, 7.202], [0.046, 3.509, 7.229], [-4.633, 6.265, 7.312], [1.528, 0.888, 7.32], [3.089, 3.518, 7.334], [-3.128, 8.896, 7.397], [0.011, 5.321, 7.738], [-3.071, 5.325, 7.801], [1.534, 2.667, 7.784], [-4.634, 7.989, 7.86], [-0.004, 0.006, 7.865], [-1.538, 2.707, 7.9], [-1.52, 7.933, 7.961], [-0.21, 5.269, 9.572], [-2.804, 5.303, 9.653], [-1.509, 3.19, 9.77], [-1.385, 7.37, 9.826], [-6.179, 7.728, 10.188], [2.255, 2.869, 10.382], [1.074, 6.021, 12.335], [-3.056, 7.176, 12.627], [2.953, 2.408, 15.513], [-5.289, 6.022, 16.799], [-1.178, 4.341, 15.961], [1.032, 0.451, 20.567], [-2.325, 6.261, 20.542], [1.663, 4.707, 19.316]]}, "structure_relaxed_in_r2scan": {"lattice_angstrom": [[4.615, 2.664, 0.0], [-7.692, 7.993, 0.0], [-2.223, 2.454, 34.981]], "species": ["C", "C", "K", "K", "K", "K", "C", "C", "Si", "Si", "C", "C", "C", "C", "C", "C", "C", "Si", "Si", "Si", "Si", "Si", "Si", "Si", "Si", "Si", "Si", "Si", "Si", "C", "C", "C", "C", "C", "C", "C", "Si", "Si", "Si", "Si", "Si", "Si", "Si", "C", "C", "C", "C", "C", "C", "C", "Si", "Si", "Si", "Si", "Si", "Si", "Si", "C", "C", "C", "C", "C", "C", "C", "Si", "Si", "Si", "Si", "Si", "Si", "Si", "C", "C", "C", "C", "C", "C", "C", "Si", "Si", "Si", "Si", "Si", "Si", "Si", "C", "C", "C", "C", "C", "C", "C", "Si", "Si", "Si", "Si", "Si", "Si", "Si", "C", "C", "C", "C", "C", "C", "C", "Si", "Si", "Si", "Si", "K", "K", "K", "K", "K", "K", "K", "K", "K", "K"], "cartesian_positions_angstrom": [[-4.595, 6.339, -11.019], [0.027, 3.6, -10.998], [-2.275, 2.265, -11.161], [1.526, 1.13, -10.415], [-2.911, 8.765, -11.522], [-1.31, 6.096, -10.449], [0.017, 3.572, -9.753], [-4.601, 6.288, -9.771], [-4.605, 6.236, -7.906], [-0.029, 3.528, -7.889], [-1.524, 8.021, -7.286], [-4.59, 7.995, -7.266], [-7.716, 7.978, -7.25], [1.546, 2.689, -7.281], [-1.543, 2.658, -7.282], [0.026, 5.31, -7.276], [-3.095, 5.33, -7.276], [3.109, 3.561, -8.115], [-3.078, 8.919, -8.113], [-6.17, 8.877, -7.321], [-3.046, 3.544, -8.116], [-1.528, 6.219, -7.334], [-4.581, 7.984, -5.34], [-3.103, 5.303, -5.35], [-1.543, 8.036, -5.354], [-1.534, 2.66, -5.408], [0.038, 5.31, -5.347], [-0.037, -0.005, -5.351], [1.544, 2.707, -5.347], [1.544, 0.894, -4.766], [-4.615, 6.217, -4.73], [-3.075, 8.888, -4.725], [-3.066, 3.548, -4.733], [-1.538, 6.223, -4.776], [3.073, 3.563, -4.725], [-0.002, 3.55, -4.733], [1.538, 0.888, -2.831], [-4.615, 6.217, -2.831], [-3.077, 8.882, -2.831], [-3.077, 3.553, -2.831], [-1.538, 6.217, -2.831], [3.077, 3.553, -2.831], [0.0, 3.553, -2.831], [0.0, 1.776, -2.204], [-6.153, 7.105, -2.204], [-4.615, 9.77, -2.204], [0.0, 7.105, -2.204], [-3.077, 7.105, -2.204], [1.538, 4.441, -2.204], [-1.538, 4.441, -2.204], [0.0, 1.776, -0.317], [-6.153, 7.105, -0.317], [-4.615, 9.77, -0.317], [0.0, 7.105, -0.317], [-3.077, 7.105, -0.317], [1.538, 4.441, -0.317], [-1.538, 4.441, -0.317], [-4.615, 7.993, 0.307], [-3.077, 5.329, 0.307], [-1.538, 7.993, 0.307], [-1.538, 2.664, 0.307], [0.0, 5.329, 0.307], [0.0, 0.0, 0.307], [1.538, 2.664, 0.307], [-4.615, 7.993, 2.2], [-3.077, 5.329, 2.2], [-1.538, 7.993, 2.2], [-1.538, 2.664, 2.2], [0.0, 5.329, 2.2], [0.0, 0.0, 2.2], [1.538, 2.664, 2.2], [0.0, 1.776, 2.831], [-6.153, 7.105, 2.831], [-4.615, 9.77, 2.831], [0.0, 7.105, 2.831], [-3.077, 7.105, 2.831], [1.538, 4.441, 2.831], [-1.538, 4.441, 2.831], [0.007, 1.77, 4.732], [-6.162, 7.102, 4.751], [-4.608, 9.767, 4.762], [-0.002, 7.117, 4.727], [-3.096, 7.122, 4.741], [1.546, 4.432, 4.728], [-1.537, 4.439, 4.713], [1.538, 0.885, 5.336], [-4.625, 6.21, 5.369], [-3.067, 8.876, 5.383], [-3.074, 3.552, 5.319], [-1.548, 6.222, 5.303], [3.082, 3.568, 5.351], [-0.008, 3.554, 5.31], [-1.539, 6.232, 7.17], [-3.058, 3.558, 7.2], [0.036, 3.53, 7.208], [-4.63, 6.262, 7.309], [1.524, 0.89, 7.297], [3.105, 3.538, 7.305], [-3.114, 8.906, 7.362], [0.006, 5.332, 7.737], [-3.069, 5.329, 7.807], [1.539, 2.679, 7.746], [-4.629, 8.003, 7.856], [-0.004, 0.014, 7.875], [-1.527, 2.713, 7.89], [-1.525, 7.943, 7.945], [-0.242, 5.267, 9.561], [-2.834, 5.294, 9.657], [-1.48, 3.163, 9.761], [-1.46, 7.41, 9.804], [-6.196, 7.767, 10.188], [2.479, 2.791, 10.284], [1.075, 5.947, 12.384], [-3.211, 7.137, 12.569], [3.127, 2.51, 15.26], [-5.266, 6.131, 16.96], [-1.149, 4.393, 16.016], [1.156, 0.372, 20.95], [-2.243, 6.152, 20.946], [1.734, 4.635, 19.348]]}}], "notes_on_the_results": {"notes": ["the chemical potentials given are in the middle of the range that the two crystals allow; the search could add or remove atoms at those, as if from a reservoir, and the interface energy includes what that gained; had the two crystals been their only source, with pure elements left over, the same cells would give about 2.6 J/m², or less if those elements reacted in turn", "at hole barriers under 0.48 eV the Fermi level is inside r²SCAN's own valence band, whose holes may hold the barrier up", "in cells 1 and 2 the thin contact has sheared, changed its structure or lost its order, as most atoms in its middle have left its crystal's sites, and the interface energy includes what that gained"]}, "run_times": ["structure search with the learned potential PET-MAD, 2 runs (120 to 163 atoms): 702 to 784 s each on 16 vCPUs (AMD EPYC).", "r²SCAN relaxation in our DFT code, 2 runs (120 to 163 atoms): 264 to 361 s each on 16 vCPUs (AMD EPYC).", "r²SCAN single point in our DFT code (163 atoms): 273 s on 16 vCPUs (AMD EPYC).", "r²SCAN single point in our DFT code (120 atoms): 87 s on 16 vCPUs (AMD EPYC)."]}